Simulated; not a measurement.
{"formula": "AgGa4", "space_group": "Imma", "property": "electric field gradients and quadrupole couplings", "method": {"name": "r²SCAN", "program": "dft", "known_error": "In our tests on 74 crystals, 83 quadrupole couplings of various elements lay typically 10% from the measured ones, and within 25% four times in five, though small ones can be far off."}, "notes": ["The gradients are for atoms at rest. Vzz is the tensor's principal value of largest size. A coupling is the size of eQVzz/h, for the isotope's tabulated quadrupole moment Q (Stone, IAEA, INDC(NDS)-0833, 2021). A site's number counts its element's sites in the structure's order."], "caution": "Some of these results are doubtful; see the notes after them.", "structure": {"cell": {"a": 3.168, "b": 5.499, "c": 20.279}, "sites": [["Ag", "4e", 0, 0.25, 0.4014], ["Ga", "4a", 0, 0, 0], ["Ga", "4e", 0, 0.25, 0.6011], ["Ga", "8h", 0, 0.001, 0.1957]], "relaxed_in": "r²SCAN", "starting_structure": "a calculated one from the Alexandria database"}, "values": {"sites": {"Ag": {"Vzz_1e21_V_per_m2": -2.36, "asymmetry": 0.85}, "Ga1": {"Vzz_1e21_V_per_m2": -2.61, "asymmetry": 0.85, "Vzz_axis": "towards a neighbouring Ga", "isotope": "69Ga", "quadrupole_coupling_size_MHz": 10.8, "highest_NQR_line_MHz": 6.0}, "Ga2": {"Vzz_1e21_V_per_m2": -4.52, "asymmetry": 0.63, "Vzz_axis": "along b (towards a neighbouring Ag)", "isotope": "69Ga", "quadrupole_coupling_size_MHz": 18.7, "highest_NQR_line_MHz": 9.95}, "Ga3": {"Vzz_1e21_V_per_m2": 3.06, "asymmetry": 0.13, "Vzz_axis": "along a", "isotope": "69Ga", "quadrupole_coupling_size_MHz": 12.6, "highest_NQR_line_MHz": 6.34}}}, "ground_state": {"method": "r²SCAN", "program": "dft", "energy_above_hull_meV_per_atom": 98, "magnetic_order": "none"}, "notes_on_the_results": {"notes": ["By Löwdin's projections, Ga1's p orbital along the axis of Vzz holds 0.71 electrons, and the two across it 0.66 each on average; Ga2's p orbital along the axis of Vzz holds 0.78 electrons, and the two across it 0.59 each on average; Ga3's p orbital along the axis of Vzz holds 0.60 electrons, and the two across it 0.67 each on average. These counts move charge from anions to cations, so they compare only between sites with like neighbours, and to about 0.03 electron. In our tests an imbalance of under 0.2 electron followed the gradient poorly.", "At Ag, a coarser mesh of k-points may change the gradient by up to a quarter, or by 0.04 × 10²¹ V/m² where it is small.", "Where the asymmetry is near 1, Vzz's sign and axis say little."]}, "run_times": {"this_property": ["r²SCAN single point with electric field gradients, 2 runs (10 atoms): 15 s (1,200 k-points) and 33 s (2,592 k-points) on 16 vCPUs (AMD EPYC).", "r²SCAN single point (10 atoms, 560 k-points): 53 s on 4 vCPUs (AMD EPYC).", "Together these used 16 vCPU-minutes."]}}